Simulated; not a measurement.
{"material": "Ru₂Si on 4H-SiC(000-1)", "family": "contacts to silicon carbide", "design": {"semiconductor": "4H-SiC", "face": "(000-1)", "contact": "Ru2Si"}, "name": "Ru₂Si on 4H-SiC(000-1)", "semiconductor": "4H-SiC", "semiconductor_face": "(000-1)", "contact": "Ru2Si", "contact_structure": "Co₂Si type", "contact_space_group": "Pnma", "spin": "none, so any magnetic order is left out", "terminating_element": null, "segregated_element": null, "method": "Periodic cells of alternating semiconductor and contact, each with two interfaces and its own orientation of the contact, which takes the strain. The learned potential PET-MAD chose each cell's endings and arrangement. Our DFT code then relaxed all but the semiconductor's middle in r²SCAN (PAW, 480 eV). A barrier joins r²SCAN's Fermi level to the bulk's HSE06 band edges through the electrostatic potential in that middle, with spin–orbit coupling in the valence edge. It is the named face's, and the interface energy is the mean of that face's and the opposite one's. The interface energy is against the bulk semiconductor and the strained contact, whose strain energy is the learned potential's, at the chemical potentials given, and against the pure element for any added atoms. A relaxation has settled once its forces are under 0.12 eV/Å and the next step promises under 0.03 eV, or once they are under 0.35 eV/Å and two steps have gained under 0.03 eV.", "check_against_measurements": {"summary": "This method failed its comparison with measurements on such contacts. Against 8 published barriers of cleanly laid or reacted contacts on bare 6H-SiC, it was 0.39 eV off (root mean square), and 0.18 eV too high on average. Seven more, on oxygen-covered 3C-SiC, were 0.71 eV too low. Over all 15, the difference between two contacts was 0.51 eV off, which is worse than the 0.41 eV of predicting none, and had the right sign in only 12 of 23 pairs that differ by 0.2 eV or more. Most compounds, and interface energies, are unchecked. The calculated gaps are 0.11 to 0.14 eV under the measured ones in Hara's thesis (Kyoto University). So these values are this method's, and aren't known to be a real contact's.", "properties": {}}, "notes": ["on this polar face the barrier is rough, as the potential's slope in the semiconductor's middle is followed in a straight line to the face", "every interface is clean and at 0 K; the search lets the outer 3 to 4 Å of each crystal mix, which for a reactive metal can take up most or all of the contact, as that may be only 11 Å thick", "the search is short and can miss the lowest arrangement, and the barriers have no image lowering or band bending", "the k-mesh is shifted to leave out the zone's centre, so states at a band's very edge aren't sampled; a negative barrier means that the Fermi level lies in the band, and its size is rough", "VASP supplied the band edges' small steps from the k-mesh to the true extrema, and the spin–orbit shift", "the search could add or remove outer atoms, so the element that meets the contact needn't be the one that usually ends this face"], "electron_barrier_eV": 1.28, "hole_barrier_eV": 1.86, "hse06_band_gap_eV": 3.14, "interface_energy_J_per_m2": 1.49, "values_are": "means over the cells", "cells_without_a_result": 0, "barrier_standard_error_eV": 0.19, "barrier_standard_error_is": "from the 0.27 eV by which such a contact's cells usually scatter", "chemical_potentials_against_the_elements_eV": {"Si": -0.36, "C": -0.36, "Ru": -0.42}, "cells": [{"contact_face": "(100)", "contact_strains_percent": [1.6, -4.7], "area_angstrom2": 57.4, "formula": "C56Ru39Si84", "electron_barrier_eV": 1.27, "hole_barrier_eV": 1.87, "interface_energy_J_per_m2": 1.29, "rough_electron_barrier_at_the_opposite_face_eV": 1.36, "k_mesh": [4, 4, 1], "largest_force_eV_per_angstrom": 0.054, "relaxation_settled": true, "thickest_mixed_layer_angstrom": 0.6, "contact_atoms": 59, "contact_atoms_over_3.6_angstrom_from_the_semiconductors": 36, "structure_from_the_learned_potential": {"lattice_angstrom": [[6.152, 5.327, 0.0], [-7.689, 2.664, 0.0], [2.377, -1.493, 36.073]], "species": ["Si", "Si", "Ru", "Ru", "Ru", "Ru", "Ru", "Ru", "Ru", "Ru", "Si", "Si", "Si", "Si", "Si", "Ru", "Si", "Si", "Si", "Si", "Si", "Si", "Si", "C", "C", "C", "C", "C", "C", "C", "Si", "Si", "Si", "Si", "Si", "Si", "Si", "C", "C", "C", "C", "C", "C", "C", "Si", "Si", "Si", "Si", "Si", "Si", "Si", "C", "C", "C", "C", "C", "C", "C", "Si", "Si", "Si", "Si", "Si", "Si", "Si", "C", "C", "C", "C", "C", "C", "C", "Si", "Si", "Si", "Si", "Si", "Si", "Si", "C", "C", "C", "C", "C", "C", "C", "Si", "Si", "Si", "Si", "Si", "Si", "Si", "C", "C", "C", "C", "C", "C", "C", "Si", "Si", "Si", "Si", "Si", "Si", "Si", "C", "C", "C", "C", "C", "C", "C", "Si", "Si", "Si", "Si", "Si", "Si", "Si", "C", "C", "C", "C", "C", "C", "C", "Si", "Si", "Si", "Si", "Si", "Si", "Si", "Ru", "Ru", "Ru", "Ru", "Ru", "Ru", "Si", "Si", "Si", "Si", "Ru", "Ru", "Ru", "Ru", "Ru", "Ru", "Ru", "Ru", "Si", "Si", "Si", "Si", "Ru", "Ru", "Ru", "Ru", "Ru", "Ru", "Ru", "Ru", "Si", "Si", "Si", "Si", "Ru", "Ru", "Ru", "Ru", "Ru", "Ru", "Ru", "Ru", "Si", "Si"], "cartesian_positions_angstrom": [[-4.815, 3.826, -15.454], [-1.669, 6.469, -15.336], [1.387, 2.907, -14.873], [4.504, 5.549, -14.956], [-0.178, 4.964, -14.215], [-3.514, 2.407, -14.106], [-6.618, 2.852, -14.038], [-3.727, 5.518, -13.896], [-0.772, 2.204, -13.002], [2.48, 5.038, -13.032], [0.769, 6.579, -12.75], [-2.058, 4.123, -13.046], [4.778, 5.301, -12.657], [1.389, 3.038, -12.569], [-4.805, 3.664, -12.582], [-1.485, 6.211, -11.958], [-1.467, 2.626, -10.571], [3.02, 5.302, -10.554], [-4.637, 2.717, -10.374], [0.024, 5.334, -10.312], [-3.057, 5.322, -10.352], [6.128, 5.341, -10.33], [1.55, 2.662, -10.307], [-3.029, 3.529, -9.827], [-1.583, 0.88, -9.805], [1.55, 6.245, -9.769], [-0.001, 3.558, -9.752], [3.097, 3.55, -9.768], [-6.185, 3.556, -9.719], [-1.532, 6.222, -9.708], [-1.556, 0.892, -7.904], [-3.06, 3.545, -7.902], [1.547, 6.223, -7.874], [3.085, 3.56, -7.878], [-0.007, 3.554, -7.866], [-6.162, 3.552, -7.84], [-1.538, 6.221, -7.839], [-4.604, 4.439, -7.267], [1.54, 4.443, -7.258], [-3.074, 1.782, -7.256], [-0.018, 1.778, -7.251], [4.613, 4.451, -7.248], [-1.542, 4.443, -7.247], [0.004, 7.102, -7.238], [-0.006, 1.777, -5.354], [1.54, 4.44, -5.357], [-4.608, 4.44, -5.36], [4.612, 4.446, -5.351], [-3.074, 1.779, -5.357], [-1.54, 4.439, -5.349], [0.003, 7.103, -5.344], [-6.151, 3.555, -4.726], [3.076, 3.551, -4.726], [-3.076, 3.552, -4.722], [-1.539, 6.217, -4.721], [-1.54, 0.891, -4.72], [0.001, 3.553, -4.724], [1.541, 6.215, -4.722], [-6.152, 3.552, -2.832], [3.076, 3.552, -2.832], [-3.076, 3.552, -2.832], [-1.538, 6.215, -2.832], [-1.538, 0.888, -2.832], [0.0, 3.552, -2.832], [1.538, 6.215, -2.832], [-4.614, 2.664, -2.209], [-3.076, 5.327, -2.209], [-1.538, 2.664, -2.209], [0.0, 5.327, -2.209], [0.0, 0.0, -2.209], [1.538, 2.664, -2.209], [3.076, 5.327, -2.209], [-4.614, 2.664, -0.315], [-3.076, 5.327, -0.315], [-1.538, 2.664, -0.315], [0.0, 5.327, -0.315], [0.0, 0.0, -0.315], [1.538, 2.664, -0.315], [3.076, 5.327, -0.315], [-6.152, 3.552, 0.315], [3.076, 3.552, 0.315], [-3.076, 3.552, 0.315], [-1.538, 6.215, 0.315], [-1.538, 0.888, 0.315], [0.0, 3.552, 0.315], [1.538, 6.215, 0.315], [-6.152, 3.552, 2.203], [3.076, 3.552, 2.203], [-3.076, 3.552, 2.203], [-1.538, 6.215, 2.203], [-1.538, 0.888, 2.203], [0.0, 3.552, 2.203], [1.538, 6.215, 2.203], [0.0, 1.776, 2.826], [1.538, 4.44, 2.826], [-4.614, 4.44, 2.826], [4.614, 4.44, 2.826], [-3.076, 1.776, 2.826], [-1.538, 4.44, 2.826], [0.0, 7.103, 2.826], [-0.01, 1.78, 4.723], [1.54, 4.441, 4.722], [-4.626, 4.441, 4.706], [4.625, 4.437, 4.726], [-3.075, 1.766, 4.715], [-1.533, 4.446, 4.716], [0.005, 7.096, 4.72], [-6.171, 3.544, 5.337], [3.08, 3.555, 5.352], [-3.082, 3.551, 5.298], [-1.522, 6.216, 5.381], [-1.538, 0.88, 5.378], [0.0, 3.561, 5.372], [1.545, 6.208, 5.374], [-3.099, 3.558, 7.147], [-6.186, 3.526, 7.211], [3.093, 3.554, 7.233], [0.001, 3.572, 7.27], [1.55, 6.215, 7.276], [-1.541, 0.875, 7.277], [-1.511, 6.212, 7.288], [-4.638, 2.682, 7.793], [-1.571, 2.681, 7.806], [1.54, 2.633, 7.812], [-3.049, 5.31, 7.807], [3.084, 5.316, 7.94], [0.034, 5.339, 7.957], [-1.549, 7.974, 7.959], [-1.872, 2.855, 9.624], [1.817, 2.467, 9.627], [-4.569, 3.043, 9.635], [-3.136, 4.998, 9.653], [3.106, 5.31, 9.855], [0.232, 5.35, 9.888], [5.969, 5.332, 9.903], [1.614, 3.999, 11.221], [-1.558, 1.342, 11.219], [1.65, 6.796, 11.291], [-1.361, 4.359, 11.306], [-3.144, 6.534, 11.355], [-6.3, 3.679, 11.414], [-0.849, 6.775, 12.233], [-3.933, 4.2, 12.31], [-0.017, 2.718, 12.536], [3.075, 5.369, 12.602], [-2.571, 2.543, 13.356], [0.521, 5.181, 13.363], [-0.628, 0.329, 13.704], [2.444, 3.027, 13.719], [-5.137, 2.39, 13.827], [-2.085, 5.12, 13.862], [-0.209, 2.936, 14.823], [2.89, 5.584, 14.858], [1.297, 1.204, 15.1], [4.384, 3.863, 15.273], [-2.387, 2.372, 15.708], [0.672, 5.013, 15.719], [-3.967, 4.157, 15.565], [-0.872, 6.827, 15.599], [-0.934, 0.715, 16.479], [2.095, 3.353, 16.492], [-1.482, 4.413, 16.721], [-4.554, 1.742, 16.675], [-6.146, 3.581, 17.45], [-3.104, 6.301, 17.685], [-0.015, 2.742, 17.663], [3.023, 5.404, 17.486], [-3.783, 3.987, 18.013], [-0.735, 6.639, 18.071], [-2.256, 2.192, 18.306], [0.806, 4.883, 18.369], [-0.465, 0.318, 19.217], [2.474, 2.79, 19.234], [-1.788, 4.686, 19.434], [-4.836, 2.121, 19.357], [-0.042, 2.783, 20.1], [3.103, 5.333, 19.853], [1.439, 0.989, 20.677], [4.575, 3.664, 20.575]]}, "structure_relaxed_in_r2scan": {"lattice_angstrom": [[6.152, 5.327, 0.0], [-7.689, 2.664, 0.0], [2.361, -1.386, 36.193]], "species": ["Si", "Si", "Ru", "Ru", "Ru", "Ru", "Ru", "Ru", "Ru", "Ru", "Si", "Si", "Si", "Si", "Si", "Ru", "Si", "Si", "Si", "Si", "Si", "Si", "Si", "C", "C", "C", "C", "C", "C", "C", "Si", "Si", "Si", "Si", "Si", "Si", "Si", "C", "C", "C", "C", "C", "C", "C", "Si", "Si", "Si", "Si", "Si", "Si", "Si", "C", "C", "C", "C", "C", "C", "C", "Si", "Si", "Si", "Si", "Si", "Si", "Si", "C", "C", "C", "C", "C", "C", "C", "Si", "Si", "Si", "Si", "Si", "Si", "Si", "C", "C", "C", "C", "C", "C", "C", "Si", "Si", "Si", "Si", "Si", "Si", "Si", "C", "C", "C", "C", "C", "C", "C", "Si", "Si", "Si", "Si", "Si", "Si", "Si", "C", "C", "C", "C", "C", "C", "C", "Si", "Si", "Si", "Si", "Si", "Si", "Si", "C", "C", "C", "C", "C", "C", "C", "Si", "Si", "Si", "Si", "Si", "Si", "Si", "Ru", "Ru", "Ru", "Ru", "Ru", "Ru", "Si", "Si", "Si", "Si", "Ru", "Ru", "Ru", "Ru", "Ru", "Ru", "Ru", "Ru", "Si", "Si", "Si", "Si", "Ru", "Ru", "Ru", "Ru", "Ru", "Ru", "Ru", "Ru", "Si", "Si", "Si", "Si", "Ru", "Ru", "Ru", "Ru", "Ru", "Ru", "Ru", "Ru", "Si", "Si"], "cartesian_positions_angstrom": [[-4.861, 3.864, -15.504], [-1.761, 6.483, -15.47], [1.362, 2.914, -14.888], [4.437, 5.557, -14.967], [-0.443, 4.905, -14.204], [-3.595, 2.409, -14.125], [-6.678, 2.892, -13.985], [-3.578, 5.533, -13.982], [-0.852, 2.19, -13.057], [2.402, 4.952, -13.06], [0.702, 6.502, -12.901], [-2.167, 4.051, -12.847], [4.706, 5.273, -12.677], [1.312, 2.931, -12.593], [-4.825, 3.643, -12.573], [-1.522, 6.213, -11.926], [-1.456, 2.618, -10.57], [3.022, 5.291, -10.565], [-4.616, 2.721, -10.372], [0.043, 5.344, -10.333], [-3.052, 5.31, -10.316], [6.135, 5.342, -10.316], [1.564, 2.658, -10.32], [-3.019, 3.525, -9.792], [-1.577, 0.878, -9.802], [1.564, 6.247, -9.777], [0.016, 3.563, -9.769], [3.103, 3.549, -9.763], [-6.173, 3.555, -9.716], [-1.517, 6.217, -9.708], [-1.552, 0.89, -7.902], [-3.051, 3.543, -7.889], [1.554, 6.226, -7.881], [3.093, 3.557, -7.877], [0.002, 3.56, -7.879], [-6.159, 3.553, -7.843], [-1.528, 6.22, -7.838], [-4.6, 4.437, -7.258], [1.548, 4.445, -7.257], [-3.069, 1.78, -7.245], [-0.011, 1.782, -7.251], [4.622, 4.447, -7.244], [-1.531, 4.444, -7.241], [0.01, 7.103, -7.235], [-0.004, 1.779, -5.356], [1.543, 4.442, -5.358], [-4.606, 4.44, -5.358], [4.617, 4.445, -5.352], [-3.071, 1.778, -5.353], [-1.535, 4.44, -5.349], [0.006, 7.104, -5.346], [-6.15, 3.556, -4.724], [3.079, 3.552, -4.723], [-3.072, 3.552, -4.719], [-1.536, 6.217, -4.718], [-1.537, 0.89, -4.718], [0.004, 3.554, -4.721], [1.543, 6.216, -4.719], [-6.152, 3.552, -2.832], [3.076, 3.552, -2.832], [-3.076, 3.552, -2.832], [-1.538, 6.215, -2.832], [-1.538, 0.888, -2.832], [0.0, 3.552, -2.832], [1.538, 6.215, -2.832], [-4.614, 2.664, -2.209], [-3.076, 5.327, -2.209], [-1.538, 2.664, -2.209], [0.0, 5.327, -2.209], [0.0, 0.0, -2.209], [1.538, 2.664, -2.209], [3.076, 5.327, -2.209], [-4.614, 2.664, -0.315], [-3.076, 5.327, -0.315], [-1.538, 2.664, -0.315], [0.0, 5.327, -0.315], [0.0, 0.0, -0.315], [1.538, 2.664, -0.315], [3.076, 5.327, -0.315], [-6.152, 3.552, 0.315], [3.076, 3.552, 0.315], [-3.076, 3.552, 0.315], [-1.538, 6.215, 0.315], [-1.538, 0.888, 0.315], [0.0, 3.552, 0.315], [1.538, 6.215, 0.315], [-6.152, 3.552, 2.203], [3.076, 3.552, 2.203], [-3.076, 3.552, 2.203], [-1.538, 6.215, 2.203], [-1.538, 0.888, 2.203], [0.0, 3.552, 2.203], [1.538, 6.215, 2.203], [0.0, 1.776, 2.826], [1.538, 4.44, 2.826], [-4.614, 4.44, 2.826], [4.614, 4.44, 2.826], [-3.076, 1.776, 2.826], [-1.538, 4.44, 2.826], [0.0, 7.103, 2.826], [-0.007, 1.776, 4.725], [1.541, 4.438, 4.724], [-4.624, 4.438, 4.708], [4.628, 4.435, 4.728], [-3.072, 1.762, 4.717], [-1.527, 4.443, 4.718], [0.008, 7.093, 4.72], [-6.168, 3.54, 5.331], [3.083, 3.553, 5.346], [-3.078, 3.548, 5.29], [-1.517, 6.213, 5.374], [-1.535, 0.878, 5.374], [0.005, 3.555, 5.374], [1.549, 6.206, 5.369], [-3.092, 3.556, 7.137], [-6.177, 3.52, 7.207], [3.099, 3.548, 7.228], [0.009, 3.56, 7.283], [1.555, 6.209, 7.275], [-1.539, 0.871, 7.28], [-1.506, 6.206, 7.284], [-4.63, 2.68, 7.779], [-1.573, 2.678, 7.808], [1.556, 2.618, 7.815], [-3.046, 5.304, 7.794], [3.089, 5.308, 7.934], [0.041, 5.332, 7.948], [-1.547, 7.971, 7.945], [-1.896, 2.826, 9.625], [1.901, 2.457, 9.626], [-4.556, 2.994, 9.63], [-3.123, 5.004, 9.647], [3.116, 5.287, 9.862], [0.246, 5.316, 9.872], [5.98, 5.341, 9.881], [1.629, 3.972, 11.222], [-1.538, 1.317, 11.222], [1.657, 6.748, 11.273], [-1.33, 4.34, 11.281], [-3.089, 6.526, 11.361], [-6.297, 3.638, 11.38], [-0.8, 6.728, 12.28], [-3.899, 4.148, 12.434], [0.007, 2.688, 12.564], [3.092, 5.338, 12.62], [-2.528, 2.479, 13.365], [0.561, 5.13, 13.357], [-0.549, 0.277, 13.727], [2.474, 2.992, 13.762], [-5.183, 2.436, 13.844], [-2.067, 5.104, 13.89], [-0.188, 2.907, 14.852], [2.886, 5.587, 14.884], [1.311, 1.198, 15.223], [4.392, 3.875, 15.222], [-2.404, 2.394, 15.712], [0.656, 5.04, 15.698], [-3.977, 4.194, 15.72], [-0.885, 6.861, 15.748], [-1.01, 0.744, 16.572], [2.073, 3.414, 16.566], [-1.492, 4.427, 16.693], [-4.559, 1.766, 16.694], [-6.221, 3.641, 17.57], [-3.125, 6.303, 17.563], [-0.063, 2.79, 17.67], [3.002, 5.434, 17.696], [-3.892, 4.069, 18.143], [-0.812, 6.743, 18.185], [-2.326, 2.284, 18.368], [0.742, 4.958, 18.389], [-0.648, 0.32, 19.316], [2.458, 2.98, 19.297], [-1.861, 4.812, 19.437], [-4.901, 2.171, 19.436], [-0.114, 2.812, 20.064], [2.945, 5.482, 20.097], [1.404, 1.081, 20.666], [4.478, 3.756, 20.665]]}}, {"contact_face": "(001)", "contact_strains_percent": [2.4, 1.2], "area_angstrom2": 65.5, "formula": "C64Ru62Si105", "electron_barrier_eV": 1.28, "hole_barrier_eV": 1.85, "interface_energy_J_per_m2": 1.68, "rough_electron_barrier_at_the_opposite_face_eV": 1.48, "k_mesh": [6, 2, 1], "largest_force_eV_per_angstrom": 0.114, "relaxation_settled": true, "thickest_mixed_layer_angstrom": 0.6, "contact_atoms": 92, "contact_atoms_over_3.6_angstrom_from_the_semiconductors": 63, "structure_from_the_learned_potential": {"lattice_angstrom": [[4.614, 2.664, 0.0], [-6.152, 10.655, 0.0], [3.782, -2.39, 41.521]], "species": ["Ru", "Ru", "Ru", "Si", "Si", "Si", "Ru", "Ru", "Ru", "Si", "Ru", "Si", "Si", "Ru", "Ru", "Si", "Ru", "Ru", "Si", "Si", "Si", "Si", "Si", "Si", "Si", "Si", "C", "C", "C", "C", "C", "C", "C", "C", "Si", "Si", "Si", "Si", "Si", "Si", "Si", "Si", "C", "C", "C", "C", "C", "C", "C", "C", "Si", "Si", "Si", "Si", "Si", "Si", "Si", "Si", "C", "C", "C", "C", "C", "C", "C", "C", "Si", "Si", "Si", "Si", "Si", "Si", "Si", "Si", "C", "C", "C", "C", "C", "C", "C", "C", "Si", "Si", "Si", "Si", "Si", "Si", "Si", "Si", "C", "C", "C", "C", "C", "C", "C", "C", "Si", "Si", "Si", "Si", "Si", "Si", "Si", "Si", "C", "C", "C", "C", "C", "C", "C", "C", "Si", "Si", "Si", "Si", "Si", "Si", "Si", "Si", "C", "C", "C", "C", "C", "C", "C", "C", "Si", "Si", "Si", "Si", "Si", "Si", "Si", "Si", "C", "C", "C", "C", "C", "C", "C", "C", "Si", "Si", "Si", "Si", "Si", "Si", "Si", "Si", "Ru", "Ru", "Ru", "Ru", "Ru", "Ru", "Si", "Si", "Si", "Si", "Ru", "Si", "Ru", "Ru", "Ru", "Ru", "Ru", "Si", "Si", "Si", "Ru", "Ru", "Ru", "Ru", "Ru", "Ru", "Si", "Si", "Si", "Ru", "Ru", "Ru", "Ru", "Ru", "Ru", "Si", "Si", "Si", "Ru", "Ru", "Ru", "Ru", "Ru", "Ru", "Si", "Si", "Si", "Ru", "Ru", "Ru", "Ru", "Ru", "Ru", "Si", "Si", "Si", "Ru", "Ru", "Ru", "Ru", "Ru", "Ru", "Si", "Si", "Si", "Ru", "Ru", "Ru", "Ru", "Ru", "Ru", "Si", "Si", "Si", "Ru", "Ru", "Ru"], "cartesian_positions_angstrom": [[-0.2, 4.033, -15.111], [-4.307, 11.145, -15.115], [-2.305, 7.561, -15.048], [-0.458, 1.522, -14.454], [-4.334, 8.843, -14.132], [-2.207, 5.162, -14.124], [-1.725, 10.262, -14.166], [0.326, 6.711, -14.163], [2.131, 3.014, -13.918], [-1.291, 8.142, -12.973], [0.731, 9.316, -12.95], [-3.297, 11.54, -12.954], [0.647, 4.709, -12.953], [-1.65, 3.023, -12.941], [-5.906, 10.393, -12.942], [0.533, 2.095, -12.345], [-3.21, 9.247, -12.024], [-1.292, 5.925, -12.016], [-1.532, 2.692, -10.506], [-6.128, 10.655, -10.508], [-0.022, 10.66, -10.483], [1.528, 7.976, -10.477], [-1.535, 7.994, -10.421], [1.495, 2.642, -10.281], [-3.082, 10.728, -10.278], [0.057, 5.29, -10.275], [-0.002, 8.882, -9.838], [3.076, 3.557, -9.828], [-3.085, 8.868, -9.774], [-1.556, 6.219, -9.77], [-1.518, 11.557, -9.762], [1.555, 6.232, -9.758], [-0.019, 3.544, -9.675], [-4.632, 11.535, -9.676], [3.081, 3.558, -7.908], [-0.003, 8.882, -7.91], [-3.084, 8.882, -7.889], [-1.542, 6.211, -7.885], [-1.528, 11.554, -7.876], [1.549, 6.224, -7.874], [-0.006, 3.55, -7.824], [-4.621, 11.543, -7.826], [-3.082, 7.103, -7.277], [-1.54, 9.765, -7.273], [-0.006, 7.109, -7.272], [-3.07, 12.44, -7.251], [1.546, 4.445, -7.25], [-1.545, 4.452, -7.233], [-4.609, 9.76, -7.234], [-0.012, 1.772, -7.225], [-3.072, 12.437, -5.355], [-0.006, 1.774, -5.34], [-1.537, 9.767, -5.364], [-4.61, 9.763, -5.345], [-0.002, 7.107, -5.364], [-3.078, 7.104, -5.363], [1.543, 4.443, -5.354], [-1.541, 4.447, -5.344], [-1.538, 11.541, -4.722], [1.54, 0.888, -4.72], [0.0, 8.881, -4.729], [-3.072, 8.877, -4.724], [1.535, 6.22, -4.722], [-1.54, 6.222, -4.724], [3.073, 3.552, -4.712], [-0.0, 3.555, -4.72], [-1.538, 11.543, -2.832], [1.538, 0.888, -2.832], [0.0, 8.879, -2.832], [-3.076, 8.879, -2.832], [1.538, 6.215, -2.832], [-1.538, 6.215, -2.832], [3.076, 3.552, -2.832], [0.0, 3.552, -2.832], [0.0, 10.655, -2.209], [-3.076, 10.655, -2.209], [-3.076, 5.327, -2.209], [-1.538, 7.991, -2.209], [-1.538, 2.664, -2.209], [0.0, 5.327, -2.209], [0.0, 0.0, -2.209], [1.538, 2.664, -2.209], [0.0, 10.655, -0.315], [-3.076, 10.655, -0.315], [-3.076, 5.327, -0.315], [-1.538, 7.991, -0.315], [-1.538, 2.664, -0.315], [0.0, 5.327, -0.315], [0.0, 0.0, -0.315], [1.538, 2.664, -0.315], [-1.538, 11.543, 0.315], [1.538, 0.888, 0.315], [0.0, 8.879, 0.315], [-3.076, 8.879, 0.315], [1.538, 6.215, 0.315], [-1.538, 6.215, 0.315], [3.076, 3.552, 0.315], [0.0, 3.552, 0.315], [-1.538, 11.543, 2.203], [1.538, 0.888, 2.203], [0.0, 8.879, 2.203], [-3.076, 8.879, 2.203], [1.538, 6.215, 2.203], [-1.538, 6.215, 2.203], [3.076, 3.552, 2.203], [0.0, 3.552, 2.203], [-3.076, 12.431, 2.826], [0.0, 1.776, 2.826], [-1.538, 9.767, 2.826], [-4.614, 9.767, 2.826], [0.0, 7.103, 2.826], [-3.076, 7.103, 2.826], [1.538, 4.44, 2.826], [-1.538, 4.44, 2.826], [-3.083, 12.435, 4.71], [-0.001, 1.783, 4.724], [-1.529, 9.756, 4.719], [-4.611, 9.781, 4.715], [0.001, 7.096, 4.731], [-3.084, 7.092, 4.718], [1.535, 4.445, 4.719], [-1.536, 4.429, 4.721], [-1.535, 11.544, 5.316], [1.534, 0.908, 5.381], [0.004, 8.863, 5.396], [-3.08, 8.876, 5.338], [1.542, 6.216, 5.374], [-1.55, 6.201, 5.34], [3.067, 3.55, 5.337], [0.011, 3.553, 5.369], [-1.537, 11.547, 7.173], [-1.554, 6.18, 7.214], [3.067, 3.56, 7.21], [-3.089, 8.863, 7.209], [0.025, 3.567, 7.271], [1.56, 6.213, 7.28], [1.527, 0.932, 7.292], [0.007, 8.838, 7.316], [-3.066, 10.658, 7.787], [-1.558, 13.304, 7.812], [0.004, 5.345, 7.847], [-1.496, 2.658, 7.842], [-1.582, 7.946, 7.839], [-0.027, 10.657, 7.838], [-3.048, 5.293, 7.985], [1.555, 2.719, 7.991], [-2.952, 10.637, 9.613], [-0.221, 5.58, 9.694], [4.387, 2.722, 9.665], [-1.351, 2.368, 9.692], [-1.689, 7.627, 9.683], [-0.158, 10.768, 9.691], [-2.71, 5.234, 9.972], [1.733, 3.145, 9.954], [-4.576, 10.01, 11.074], [-1.581, 9.485, 11.113], [1.506, 5.802, 11.227], [-0.347, 3.724, 11.304], [-3.374, 7.206, 11.279], [-2.968, 12.245, 11.364], [-0.024, 7.85, 11.711], [0.672, 1.46, 11.436], [1.444, 3.155, 12.936], [-0.384, 5.85, 12.921], [3.574, 4.204, 13.014], [-2.94, 9.85, 12.994], [-2.629, 5.13, 12.998], [-0.384, 11.122, 13.103], [-1.941, 7.778, 13.572], [-4.516, 11.366, 13.718], [-0.464, 3.953, 14.317], [-1.994, 12.762, 14.118], [2.022, 5.556, 14.122], [0.458, 9.191, 14.205], [2.178, 3.149, 15.142], [0.232, 6.786, 15.015], [-1.977, 10.409, 15.077], [-0.031, 1.681, 15.64], [-2.173, 5.686, 15.573], [-4.218, 8.995, 15.528], [-4.11, 11.333, 16.288], [0.105, 4.373, 16.528], [-2.113, 7.959, 16.27], [-2.053, 12.542, 16.665], [2.24, 5.626, 16.555], [-0.041, 9.097, 16.581], [1.572, 2.824, 17.667], [-0.441, 6.466, 17.598], [-2.609, 9.92, 17.684], [3.641, 4.091, 17.867], [1.655, 7.647, 17.801], [-0.424, 11.146, 17.808], [-5.044, 10.959, 18.586], [-0.872, 3.843, 18.654], [-2.9, 7.29, 18.572], [-2.683, 12.249, 19.242], [1.445, 5.146, 19.201], [-0.624, 8.69, 19.214], [1.482, 2.824, 20.122], [-0.564, 6.343, 20.063], [-2.606, 9.921, 20.092], [3.983, 4.267, 20.261], [1.927, 7.793, 20.246], [-0.068, 11.381, 20.169], [-4.29, 11.32, 21.258], [-0.165, 4.234, 21.265], [-2.224, 7.759, 21.228], [-1.75, 12.774, 21.398], [2.328, 5.667, 21.414], [0.289, 9.231, 21.384], [2.391, 3.321, 22.295], [0.32, 6.885, 22.275], [-1.694, 10.442, 22.212], [0.073, 2.015, 22.88], [-1.974, 5.54, 22.864], [-4.001, 9.098, 22.85], [-4.021, 11.489, 23.672], [0.06, 4.36, 23.684], [-1.955, 7.902, 23.659], [-1.885, 12.679, 23.833], [2.153, 5.563, 23.868], [0.141, 9.15, 23.827], [1.678, 2.923, 24.925], [-0.374, 6.469, 24.914], [-2.352, 10.064, 24.78], [3.782, 4.105, 25.041], [1.705, 7.7, 25.037], [-0.29, 11.25, 25.132], [-4.839, 10.898, 25.888], [-0.822, 3.846, 25.862], [-2.873, 7.49, 25.88]]}, "structure_relaxed_in_r2scan": {"lattice_angstrom": [[4.614, 2.664, 0.0], [-6.152, 10.655, 0.0], [3.748, -2.395, 41.579]], "species": ["Ru", "Ru", "Ru", "Si", "Si", "Si", "Ru", "Ru", "Ru", "Si", "Ru", "Si", "Si", "Ru", "Ru", "Si", "Ru", "Ru", "Si", "Si", "Si", "Si", "Si", "Si", "Si", "Si", "C", "C", "C", "C", "C", "C", "C", "C", "Si", "Si", "Si", "Si", "Si", "Si", "Si", "Si", "C", "C", "C", "C", "C", "C", "C", "C", "Si", "Si", "Si", "Si", "Si", "Si", "Si", "Si", "C", "C", "C", "C", "C", "C", "C", "C", "Si", "Si", "Si", "Si", "Si", "Si", "Si", "Si", "C", "C", "C", "C", "C", "C", "C", "C", "Si", "Si", "Si", "Si", "Si", "Si", "Si", "Si", "C", "C", "C", "C", "C", "C", "C", "C", "Si", "Si", "Si", "Si", "Si", "Si", "Si", "Si", "C", "C", "C", "C", "C", "C", "C", "C", "Si", "Si", "Si", "Si", "Si", "Si", "Si", "Si", "C", "C", "C", "C", "C", "C", "C", "C", "Si", "Si", "Si", "Si", "Si", "Si", "Si", "Si", "C", "C", "C", "C", "C", "C", "C", "C", "Si", "Si", "Si", "Si", "Si", "Si", "Si", "Si", "Ru", "Ru", "Ru", "Ru", "Ru", "Ru", "Si", "Si", "Si", "Si", "Ru", "Si", "Ru", "Ru", "Ru", "Ru", "Ru", "Si", "Si", "Si", "Ru", "Ru", "Ru", "Ru", "Ru", "Ru", "Si", "Si", "Si", "Ru", "Ru", "Ru", "Ru", "Ru", "Ru", "Si", "Si", "Si", "Ru", "Ru", "Ru", "Ru", "Ru", "Ru", "Si", "Si", "Si", "Ru", "Ru", "Ru", "Ru", "Ru", "Ru", "Si", "Si", "Si", "Ru", "Ru", "Ru", "Ru", "Ru", "Ru", "Si", "Si", "Si", "Ru", "Ru", "Ru", "Ru", "Ru", "Ru", "Si", "Si", "Si", "Ru", "Ru", "Ru"], "cartesian_positions_angstrom": [[-0.218, 4.03, -15.147], [-4.315, 11.124, -15.149], [-2.334, 7.537, -15.053], [-0.429, 1.534, -14.49], [-4.353, 8.848, -14.17], [-2.209, 5.134, -14.165], [-1.738, 10.247, -14.167], [0.312, 6.699, -14.164], [2.164, 3.03, -13.944], [-1.26, 8.158, -13.015], [0.747, 9.317, -13.011], [-3.317, 11.525, -12.985], [0.63, 4.692, -12.984], [-1.632, 3.027, -12.96], [-5.889, 10.398, -12.962], [0.567, 2.107, -12.358], [-3.198, 9.202, -12.006], [-1.324, 5.956, -12.004], [-1.539, 2.701, -10.521], [-6.123, 10.64, -10.522], [-0.029, 10.663, -10.452], [1.528, 7.966, -10.451], [-1.538, 7.994, -10.419], [1.493, 2.641, -10.282], [-3.08, 10.721, -10.267], [0.052, 5.295, -10.267], [-0.004, 8.88, -9.832], [3.081, 3.558, -9.836], [-3.084, 8.868, -9.77], [-1.554, 6.218, -9.769], [-1.524, 11.552, -9.752], [1.551, 6.227, -9.75], [-0.023, 3.553, -9.679], [-4.627, 11.527, -9.679], [3.081, 3.557, -7.918], [-0.003, 8.879, -7.902], [-3.086, 8.884, -7.878], [-1.54, 6.207, -7.877], [-1.532, 11.552, -7.868], [1.547, 6.22, -7.868], [-0.007, 3.551, -7.829], [-4.62, 11.541, -7.829], [-3.079, 7.103, -7.275], [-1.539, 9.763, -7.265], [-0.005, 7.107, -7.264], [-3.071, 12.439, -7.246], [1.546, 4.442, -7.245], [-1.544, 4.45, -7.226], [-4.61, 9.76, -7.227], [-0.01, 1.772, -7.228], [-3.074, 12.437, -5.353], [-0.007, 1.773, -5.344], [-1.537, 9.766, -5.36], [-4.612, 9.764, -5.343], [-0.001, 7.106, -5.36], [-3.076, 7.104, -5.362], [1.543, 4.44, -5.353], [-1.541, 4.444, -5.342], [-1.538, 11.54, -4.72], [1.539, 0.888, -4.719], [0.001, 8.881, -4.728], [-3.072, 8.876, -4.722], [1.535, 6.218, -4.72], [-1.539, 6.222, -4.722], [3.074, 3.551, -4.711], [-0.0, 3.553, -4.719], [-1.538, 11.543, -2.832], [1.538, 0.888, -2.832], [0.0, 8.879, -2.832], [-3.076, 8.879, -2.832], [1.538, 6.215, -2.832], [-1.538, 6.215, -2.832], [3.076, 3.552, -2.832], [0.0, 3.552, -2.832], [0.0, 10.655, -2.209], [-3.076, 10.655, -2.209], [-3.076, 5.327, -2.209], [-1.538, 7.991, -2.209], [-1.538, 2.664, -2.209], [0.0, 5.327, -2.209], [0.0, 0.0, -2.209], [1.538, 2.664, -2.209], [0.0, 10.655, -0.315], [-3.076, 10.655, -0.315], [-3.076, 5.327, -0.315], [-1.538, 7.991, -0.315], [-1.538, 2.664, -0.315], [0.0, 5.327, -0.315], [0.0, 0.0, -0.315], [1.538, 2.664, -0.315], [-1.538, 11.543, 0.315], [1.538, 0.888, 0.315], [0.0, 8.879, 0.315], [-3.076, 8.879, 0.315], [1.538, 6.215, 0.315], [-1.538, 6.215, 0.315], [3.076, 3.552, 0.315], [0.0, 3.552, 0.315], [-1.538, 11.543, 2.203], [1.538, 0.888, 2.203], [0.0, 8.879, 2.203], [-3.076, 8.879, 2.203], [1.538, 6.215, 2.203], [-1.538, 6.215, 2.203], [3.076, 3.552, 2.203], [0.0, 3.552, 2.203], [-3.076, 12.431, 2.826], [0.0, 1.776, 2.826], [-1.538, 9.767, 2.826], [-4.614, 9.767, 2.826], [0.0, 7.103, 2.826], [-3.076, 7.103, 2.826], [1.538, 4.44, 2.826], [-1.538, 4.44, 2.826], [-3.078, 12.434, 4.709], [0.006, 1.784, 4.721], [-1.527, 9.757, 4.722], [-4.607, 9.779, 4.718], [0.009, 7.098, 4.729], [-3.079, 7.094, 4.72], [1.541, 4.446, 4.716], [-1.529, 4.43, 4.719], [-1.531, 11.544, 5.313], [1.541, 0.906, 5.377], [0.009, 8.866, 5.393], [-3.074, 8.874, 5.344], [1.551, 6.218, 5.365], [-1.54, 6.204, 5.331], [3.074, 3.552, 5.326], [0.019, 3.553, 5.361], [-1.526, 11.551, 7.171], [-1.536, 6.186, 7.201], [3.08, 3.562, 7.196], [-3.078, 8.865, 7.221], [0.04, 3.565, 7.262], [1.574, 6.219, 7.269], [1.541, 0.93, 7.289], [0.017, 8.849, 7.317], [-3.051, 10.663, 7.797], [-1.55, 13.313, 7.802], [0.02, 5.345, 7.829], [-1.486, 2.662, 7.83], [-1.56, 7.942, 7.845], [-0.019, 10.665, 7.846], [-3.031, 5.302, 7.966], [1.574, 2.717, 7.976], [-2.922, 10.635, 9.625], [-0.183, 5.525, 9.682], [4.393, 2.718, 9.657], [-1.346, 2.366, 9.683], [-1.705, 7.611, 9.689], [-0.168, 10.783, 9.708], [-2.674, 5.263, 9.948], [1.776, 3.144, 9.951], [-4.585, 10.04, 11.066], [-1.582, 9.458, 11.121], [1.54, 5.86, 11.228], [-0.27, 3.706, 11.269], [-3.371, 7.197, 11.27], [-2.938, 12.254, 11.369], [-0.017, 7.849, 11.663], [0.697, 1.461, 11.457], [1.483, 3.159, 12.92], [-0.407, 5.892, 12.9], [3.566, 4.226, 12.979], [-2.916, 9.889, 13.006], [-2.681, 5.172, 13.01], [-0.435, 11.147, 13.072], [-1.945, 7.789, 13.57], [-4.508, 11.39, 13.727], [-0.452, 3.972, 14.226], [-1.983, 12.796, 14.122], [2.015, 5.574, 14.115], [0.452, 9.254, 14.252], [2.186, 3.193, 15.138], [0.227, 6.804, 15.023], [-1.966, 10.454, 15.088], [-0.07, 1.74, 15.62], [-2.153, 5.641, 15.563], [-4.179, 9.004, 15.528], [-4.144, 11.348, 16.3], [0.052, 4.356, 16.486], [-2.122, 7.93, 16.287], [-2.048, 12.572, 16.658], [2.173, 5.629, 16.569], [-0.042, 9.099, 16.583], [1.548, 2.816, 17.652], [-0.448, 6.461, 17.608], [-2.573, 9.948, 17.673], [3.626, 4.099, 17.866], [1.641, 7.684, 17.812], [-0.4, 11.163, 17.818], [-5.059, 10.908, 18.602], [-0.908, 3.824, 18.65], [-2.946, 7.323, 18.603], [-2.732, 12.237, 19.232], [1.404, 5.125, 19.198], [-0.665, 8.679, 19.222], [1.446, 2.806, 20.121], [-0.604, 6.335, 20.075], [-2.659, 9.9, 20.092], [3.945, 4.251, 20.264], [1.892, 7.774, 20.257], [-0.138, 11.353, 20.221], [-4.319, 11.31, 21.257], [-0.194, 4.222, 21.26], [-2.261, 7.749, 21.239], [-1.799, 12.765, 21.408], [2.297, 5.652, 21.435], [0.252, 9.202, 21.402], [2.355, 3.319, 22.309], [0.296, 6.866, 22.296], [-1.725, 10.431, 22.242], [0.035, 1.997, 22.89], [-2.012, 5.529, 22.878], [-4.035, 9.092, 22.88], [-4.055, 11.485, 23.673], [0.026, 4.348, 23.683], [-1.981, 7.888, 23.668], [-1.916, 12.671, 23.863], [2.135, 5.562, 23.909], [0.112, 9.144, 23.862], [1.626, 2.91, 24.934], [-0.417, 6.444, 24.928], [-2.39, 10.05, 24.791], [3.746, 4.08, 25.099], [1.66, 7.694, 25.096], [-0.333, 11.237, 25.186], [-4.859, 10.899, 25.916], [-0.865, 3.826, 25.886], [-2.89, 7.485, 25.912]]}}], "notes_on_the_results": {"notes": ["the chemical potentials given are in the middle of the range that the two crystals allow; the search could add or remove atoms at those, as if from a reservoir, and the interface energy includes what that gained; had the two crystals been their only source, with pure elements left over, the same cells would give about 1.9 J/m², or less if those elements reacted in turn"]}, "run_times": ["structure search with the learned potential PET-MAD, 2 runs (179 to 231 atoms): 863 to 1,106 s each on 16 vCPUs (AMD EPYC).", "r²SCAN relaxation in our DFT code, 2 runs (179 to 231 atoms): 389 to 535 s each on 16 vCPUs (Intel Xeon).", "r²SCAN single point in our DFT code (179 atoms): 630 s on 16 vCPUs (AMD EPYC).", "r²SCAN single point in our DFT code (231 atoms): 236 s on 16 vCPUs (Intel Xeon)."]}